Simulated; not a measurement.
{"formula": "BaSb2B2O7", "space_group": "R32", "property": "spin–orbit splittings at the band edges", "method": {"name": "r²SCAN with spin–orbit coupling", "program": "dft", "known_error": "In our tests on 11 semiconductors with no atom heavier than tellurium, r²SCAN's split-off energies were typically 5% under the measured ones (in Carrier and Wei, arXiv:cond-mat/0403409), while its gaps are usually too narrow, and its spin splittings have had only one test against measurement (Sakano et al., arXiv:1205.3005)."}, "notes": ["The bands, and so the gap, were made self-consistent with spin–orbit coupling, with no atom moved.", "Coordinates of k are in the reciprocal axes of the conventional cell.", "The remaining notes are on the crystal's structure and ground state.", "The gap in r²SCAN is typically 20 to 30% too narrow, by our tests."], "structure": {"cell": {"a": 5.102, "c": 22.035}, "sites": [["Ba", "3a", 0, 0, 0], ["Sb", "6c", 0, 0, 0.209], ["B", "6c", 0, 0, 0.4337], ["O", "3b", 0, 0, 0.5], ["O", "18f", 0.0282, 0.5672, 0.0749]], "relaxed_in": "r²SCAN", "starting_structure": "a calculated one, made by putting other elements into a structure from the Materials Project or the Crystallography Open Database and relaxing it with the learned potential PET-OMat"}, "values": {"r²SCAN_gap_without_the_coupling_eV": 2.96, "r²SCAN_gap_with_the_coupling_eV": 2.95, "valence_top_at": "Γ", "conduction_bottom_at": "near k = (0.33, 0.34, 0.28)", "valence_spin_splitting_meV": 0, "valence_spin_splitting_coefficient_α_eV_Å": "under 0.05", "conduction_spin_splitting_meV": 4}, "ground_state": {"method": "r²SCAN", "program": "dft", "energy_above_hull_meV_per_atom": 8, "magnetic_order": "none"}, "notes_on_the_results": {"notes": ["Without the coupling, neither edge is a threefold level that lies clear of the other bands, so no split-off energy is given.", "Spins at the valence edge: the band's two branches lie within 1 meV of each other. Near Γ they have no splitting that is linear in k, or one with a coefficient under 0.05 eV Å. The fit gives about 0.007, which is too small to be resolved here.", "Spins at the conduction edge: the band's two branches lie 4.3 meV apart. The edge is a valley away from the k-points at which time reversal makes them meet, so it has no linear coefficient."]}, "run_times": {"this_property": ["r²SCAN+SOC single point with band energies (12 atoms, 64 k-points, with a search for the band edges over many further k-points): 26 s on 16 vCPUs (AMD EPYC)."]}}